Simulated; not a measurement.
{"formula": "Mn3FeCr8O16", "space_group": "Cm", "property": "band gap", "method": {"name": "HSE06, without phonons or spin–orbit coupling", "program": "dft", "known_error": "In our tests on 44 magnetic insulators of 3d metals, HSE06 missed the measured gap, mostly an edge of absorption, by 0.7 eV on average, and was usually too wide."}, "notes": ["Whether the gap is direct is left open, since the calculated cell is nearly 2 copies of a smaller one, whose bands it folds together.", "Excitations within a partly filled d shell can absorb light far below this gap.", "The remaining notes are on the crystal's structure and ground state.", "r²SCAN+U can choose the wrong magnetic order, or give one to a crystal that really has none.", "With a U, an order of the d orbitals can distort a crystal far more than it really does."], "values": {"band_gap_eV": 2.88, "gap_type": null, "least_direct_gap_eV": null, "sizes_of_the_largest_moments_within_atomic_spheres_μB": {"Mn": 4.04, "Fe": 3.34, "Cr": 2.47}}, "structure": {"cell": {"a": 10.354, "b": 5.954, "c": 10.354, "beta": 109.79}, "sites": [["Mn", "2a", 0, 0, 0], ["Mn", "2a", 0.1251, 0, 0.3753], ["Mn", "2a", 0.5012, 0, 0.4999], ["Fe", "2a", 0.6261, 0, 0.8747], ["Cr", "2a", 0.0641, 0, 0.6878], ["Cr", "2a", 0.313, 0, 0.9376], ["Cr", "2a", 0.5621, 0, 0.1872], ["Cr", "2a", 0.8131, 0, 0.4374], ["Cr", "4b", 0.3117, 0.2502, 0.1865], ["Cr", "4b", 0.3146, 0.2502, 0.6883], ["O", "2a", 0.1959, 0, 0.5845], ["O", "2a", 0.2084, 0, 0.0682], ["O", "2a", 0.4195, 0, 0.808], ["O", "2a", 0.4307, 0, 0.291], ["O", "2a", 0.6922, 0, 0.0812], ["O", "2a", 0.7101, 0, 0.5694], ["O", "2a", 0.9161, 0, 0.3052], ["O", "2a", 0.9328, 0, 0.7916], ["O", "4b", 0.1947, 0.2777, 0.3049], ["O", "4b", 0.1959, 0.2253, 0.8056], ["O", "4b", 0.43, 0.2226, 0.0698], ["O", "4b", 0.4314, 0.2777, 0.5699]], "relaxed_in": "r²SCAN+U (U = 1.7 eV on Mn, 2.5 eV on Fe and 1 eV on Cr)", "starting_structure": "a guess, made by putting other elements into another crystal's structure, and relaxing or resizing it with learned potentials"}, "ground_state": {"method": "r²SCAN+U", "program": "dft", "energy_above_hull_meV_per_atom": 0, "band_gap_eV": 2.13, "magnetic_order": "ferrimagnetic"}, "notes_on_the_results": {"notes": ["The remaining notes are on the crystal's structure and ground state.", "The crystal's structure is within 0.1 Å of space group R3m.", "The crystal's relaxation began in space group R3m with 28 atoms in the primitive cell, and didn't keep that symmetry."]}, "run_times": {"this_property": ["HSE06 single point with band energies (28 atoms, 24 k-points, bands at 4 k-points, spin-polarised): 1.8 min on 16 vCPUs (AMD EPYC)."]}}